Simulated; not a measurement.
{"formula": "TaCrAl", "space_group": "Amm2", "property": "altermagnetism and spin splitting", "method": {"name": "r²SCAN", "program": "dft", "known_error": "Its classing of a given order agreed with a second analysis for all 137 antiferromagnets in our tests, so it is as sure as the calculated order and structure."}, "notes": ["The values leave out spin–orbit coupling.", "The remaining notes are on the crystal's structure and ground state.", "r²SCAN puts the magnetic metals Cr, Fe and Co too low in energy beside many of their compounds, so one that has been made can seem unstable, most of all where that element is among its competing phases.", "r²SCAN can give a metal moments that are too large, or that the real one lacks, and can choose the wrong order."], "structure": {"cell": {"a": 8.261, "b": 4.987, "c": 8.587}, "sites": [["Ta", "4c", 0.1817, 0, 0], ["Ta", "4c", 0.3045, 0, 0.3313], ["Cr", "2a", 0, 0, 0.4955], ["Cr", "2b", 0.5, 0, 0.8334], ["Cr", "4d", 0, 0.2345, 0.2592], ["Al", "4c", 0.2421, 0, 0.6712], ["Al", "4e", 0.5, 0.2447, 0.0788]], "relaxed_in": "r²SCAN", "starting_structure": "a calculated one, made by putting other elements into a structure from the Materials Project or the Crystallography Open Database and relaxing it with the learned potential PET-OMat"}, "values": {"is_altermagnet": false, "largest_spin_moment_within_a_sphere_μB": 2.46}, "ground_state": {"method": "r²SCAN", "program": "dft", "energy_above_hull_meV_per_atom": 68, "magnetic_order": "antiferromagnetic"}, "notes_on_the_results": {"notes": ["In the calculated order, spins are opposed in all of the Cr1–Cr3 pairs at 2.34 Å and in all at 2.62 Å. An element's sites are numbered as they come in the structure. The real crystal's pattern can be another.", "It isn't an altermagnet, since a translation takes one spin's atoms to the other's, which makes the two spins' bands the same at every k-point. None of the orders that were searched is one."]}}